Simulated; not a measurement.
{"formula": "Ca3PN", "space_group": "Pm-3m", "property": "effective masses", "method": {"name": "r²SCAN without spin–orbit coupling or phonons, as the bare bands' conductivity masses, averaged over each edge's carriers at 300 K", "program": "The DFT code and BoltzTraP2 26.3.1", "known_error": "In our tests against HSE06 with spin–orbit coupling, r²SCAN's mean masses were 8% off for the electrons of 12 semiconductors and 13% off for the holes of nine, which were mostly too light."}, "notes": ["The distance to the next band is the least at one k-point, among the states within 0.1 eV of the edge.", "The remaining notes are on the crystal's structure and ground state.", "A real form can lie above another if it is made at high pressure or temperature. DFT can also misrank two forms, as r²SCAN puts rutile above anatase, and hcp Co above bcc.", "The gap in r²SCAN is typically 20 to 30% too narrow, by our tests."], "caution": "The crystal's structure or ground state is in some doubt; see the notes after the results.", "values": {"electron_mass_mₑ": 0.4, "electron_density_of_states_mass_mₑ": 0.67, "effective_density_of_conduction_states_at_300_K_per_cm3": 1.4e+19, "conduction_bottom_at": "Γ", "distance_to_the_next_conduction_band_eV": 0.0, "hole_mass_mₑ": 0.45, "hole_density_of_states_mass_mₑ": 0.85, "effective_density_of_valence_states_at_300_K_per_cm3": 2e+19, "valence_top_at": "Γ", "distance_to_the_next_valence_band_eV": 0.0}, "structure": {"cell": {"a": 4.699}, "sites": [["Ca", "3c", 0, 0.5, 0.5], ["P", "1a", 0, 0, 0], ["N", "1b", 0.5, 0.5, 0.5]], "relaxed_in": "r²SCAN", "starting_structure": "a calculated one from the Materials Project"}, "ground_state": {"method": "r²SCAN", "program": "dft", "energy_above_hull_meV_per_atom": 28, "magnetic_order": "none"}, "notes_on_the_results": {"notes": ["Two bands meet at the conduction bottom.", "Three bands meet at the valence top.", "The remaining notes are on the crystal's structure and ground state.", "The crystal lies 28 meV per atom above another structure of this formula, one built by analogy with a form of Ca₃AsN, in space group Pnma."]}, "run_times": {"this_property": ["r²SCAN single point with band energies, 6 runs (5 atoms, 5×5×5 k-mesh): from 2 s (bands at 28 k-points) to 6 s (bands at 320 k-points) on 4 vCPUs (AMD EPYC), summing to 20 s.", "BoltzTraP2, band interpolation and Boltzmann transport (5 atoms, 5 bands, 126 irreducible k-points): 8 s on 4 vCPUs (AMD EPYC).", "Together these used 1.9 vCPU-minutes."]}}